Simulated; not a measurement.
{"formula": "Ba5Ca3", "space_group": "P4/mmm", "property": "relaxed structure and formation energy", "method": {"name": "r²SCAN", "program": "dft", "known_error": "On alloys and other crystals with few anions or none in our tests, it missed measured formation enthalpies by 0.05 eV per atom and volumes by 1.5% on average. Its competing phases and elements may have used any of our builds. Put on one zero, their energies agreed within 0.13 meV per atom in nine of ten, but about one magnetic run in fifty ended in another state."}, "notes": ["A learned potential took the relaxation's first steps, and DFT finished it. No distortion of lower symmetry was looked for, except any that an order of spins or orbitals brings, so the crystal may be unstable against one.", "The hull is built from a list of measured and predicted phases of these elements, in the same method. Most of those were relaxed by a learned potential and then loosely by DFT, which in a few left the potential's cell as it was.", "The states at the Fermi level are averaged over about 0.1 eV.", "A label such as Ba1 counts that element's sites, in the structure's order.", "The formation energy is relative to bcc Ba and fcc Ca.", "Our list of phases has no other structure of this formula, so none was compared."], "caution": "Some of these results are doubtful; see the notes after them.", "structure": {"cell": {"a": 4.813, "c": 20.034}, "sites": [["Ba", "1a", 0, 0, 0], ["Ba", "2g", 0, 0, 0.2367], ["Ba", "2h", 0.5, 0.5, 0.3815], ["Ca", "1b", 0, 0, 0.5], ["Ca", "2h", 0.5, 0.5, 0.1186]], "relaxed_in": "r²SCAN", "before_relaxation": {"source": "a calculated one from the Alexandria database", "space_group": "P4/mmm", "cell": {"a": 4.726, "c": 19.746}, "sites": [["Ba", "1a", 0, 0, 0], ["Ba", "2g", 0, 0, 0.2376], ["Ba", "2h", 0.5, 0.5, 0.3809], ["Ca", "1b", 0, 0, 0.5], ["Ca", "2h", 0.5, 0.5, 0.1181]]}}, "values": {"formation_energy_eV_per_atom": 0.013, "energy_above_hull_meV_per_atom": 13, "cohesive_energy_eV_per_atom": 2.04, "band_gap_eV": 0.0, "states_at_fermi_level_per_eV_per_atom": 0.72, "unenhanced_sommerfeld_coefficient_mJ_per_K2_per_mol_of_atoms": 1.7, "density_g_per_cm3": 2.89, "volume_Å3_per_atom": 58.02, "kind_of_order_is_decided_in_this_method": false, "dimensions_of_bonding": 3, "is_polar": false, "nearest_neighbours_Å": {"Ba–Ca": 4.15}, "neighbours": {"Ba1": "8 Ca at 4.15 Å and 6 Ba (2 at 4.74 and 4 at 4.81 Å)", "Ba2": "4 Ca at 4.15 Å and 9 Ba (4 at 4.47, 1 at 4.74 and 4 at 4.81 Å)", "Ba3": "4 Ca at 4.15 Å and 9 Ba (4 at 4.47, 1 at 4.75 and 4 at 4.81 Å)", "Ca1": "8 Ba at 4.15 Å [cube]", "Ca2": "8 Ba at 4.15 Å"}, "lowest_mixture_of_other_formulas": [{"formula": "Ba", "share_of_atoms": 0.625}, {"formula": "Ca", "share_of_atoms": 0.375}], "energy_above_that_mixture_meV_per_atom": 13}, "notes_on_the_results": {"notes": ["The relaxed crystal is itself among the listed phases, one from Alexandria.", "The magnetic order is undecided, since no order with opposed spins was tried. DFT often gives a metal weak moments that the real one lacks, so this one's may not be real."]}, "run_times": {"relaxation_and_ground_state": ["The learned potential PET-MAD, first guess at the structure, which DFT may not use (8 atoms): 22 s on 4 vCPUs (AMD EPYC).", "r²SCAN single point, 4 runs (8 atoms): from 9 s (72 k-points, light settings) to 72 s (72 k-points, spin-polarised, light settings) on 4 vCPUs (AMD EPYC), summing to 2.6 min.", "r²SCAN relaxation, 4 runs (8 atoms): from 14 s (98 k-points, 7 steps) to 41 s (200 k-points, spin-polarised, 4 steps) on 16 vCPUs (AMD EPYC), summing to 1.7 min.", "r²SCAN single point with band energies (8 atoms, 200 k-points, bands at 75 k-points, spin-polarised): 38 s on 16 vCPUs (AMD EPYC).", "Together these used 49 vCPU-minutes."]}}